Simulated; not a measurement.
{"formula": "SiC", "crystal": "4H-SiC", "space_group": "P6_3mc", "property": "how much a point defect lowers the lattice thermal conductivity", "of": {"defect": "a vacancy on C's site", "site": "2a (0, 0, 0.1874)", "charge": 2, "unpaired_electrons": 0, "masses_amu": {"C": 12.0}, "1e20_per_cm3_as_percent_of_the_atoms": 0.1}, "series": ["Defects on C's site in 4H-SiC, at a charge of +2, as scatterers of heat", "A vacancy on C's site in 4H-SiC, at 2a (0, 0, 0.1874), at each charge, as a scatterer of heat", "A vacancy on C's site in different crystals, at a charge of +2, as a scatterer of heat"], "method": {"programs": "VASP 6.6.1 for the forces, phono3py 4.13 for three-phonon scattering and the Boltzmann equation, FourPhonon 1.3 for four-phonon scattering, and our own scripts for the sum over the three lowest branches, isotope scattering (by Tamura's formula), relaxations, force constants and T-matrix", "steps": ["The defect was relaxed in r²SCAN from only 3 starting structures, which ended within 0.01 eV of each other, and the lowest was kept, so a lower structure may have been missed. Its charge and spin were chosen to give a closed shell, and we haven't checked that this charge is the stable one at any Fermi level.", "It was relaxed in r²SCAN in supercells of 72 and 256 sites, and from r²SCAN's structure in HSE06 and in PBEsol in 72, each at that method's own lattice constants, in a uniform background charge. Since one k-point can distort a defect in the small supercell, r²SCAN relaxed it there with 3 symmetric ones, and the force that one alone then leaves was taken out of the other two methods' relaxations. Its distances and stretching constants are given for the large supercell in r²SCAN, and for the small one in the other two.", "In each of those, force constants were calculated for the first neighbours of the vacant site, and for any far-moved or spin-bearing atoms and their neighbours, by moves of ±0.02 Å, with symmetry used for equivalent atoms. In r²SCAN's small supercell that was done for the nearest 17 atoms, out to about the second neighbours, and every method takes the outer ones' part from there. HSE06 and PBEsol take the change from the small supercell to the large one from r²SCAN. Further out, to about 8 Å, the change in the force constants comes from the defect's strain and the pure crystal's third-order constants.", "Each phonon's rate of scattering is the T-matrix's, which holds to all orders for one defect in an endless crystal (after Mingo and others, 2010). It's averaged over the defect's orientations, multiplied by the concentration, and added to the phonon's other rates. A rate that is given for a frequency is a weighted mean over the phonons within about 12% of it, each scaled to it as the fourth power (or within about 20% and as the square, for the pure crystal's). So near a sharp resonance it can be far from the rate at that very frequency. Mass and bonds interfere, so their separate parts don't add up to the whole. A resonance here is a frequency at which one scattering channel's phase shift rises through an odd multiple of π/2, where that channel scatters as strongly as it can. It may be sharp or very broad, and is counted only if the shift goes on by at least 0.1π before it falls back. The shifts are found with the crystal's spectrum smoothed over about 0.2% of its highest frequency, so a resonance that needs a sharper feature of that spectrum, such as a flat band's edge, isn't counted. In 200 tests on coarser grids of frequencies and wavevectors, 96% gave the same result within 3%. In the others the lowest resonance moved by up to 60%, or was found on only one grid.", "The pure crystal was relaxed in each method, at 0 K and with no thermal expansion. HSE06's was relaxed in r²SCAN with the hybrid's change in the forces and stress added, as found in a supercell of 72 atoms.", "Its harmonic force constants come from moving each atom by ±0.02 Å, in r²SCAN in a supercell of 256 atoms. HSE06's and PBEsol's are those, plus the method's own difference from r²SCAN in 72 atoms. Each supercell has one k-point, away from Γ, and a cutoff of 420 eV. The dipoles' long-range part has VASP's Born charges in PBEsol, and the electronic permittivity in r²SCAN from our DFT code. It's multiplied by 1.02 in HSE06 and 0.92 in PBEsol, as fitted to their distant force constants.", "Its third- and fourth-order constants were fitted to the forces in small, randomly shaken supercells, in r²SCAN and in PBEsol. HSE06 has no fit of its own. It takes r²SCAN's, with the third order multiplied by 1.03, the ratio of the two methods' cubic forces in one shaken supercell.", "The conductivity is the lattice's alone, with three-phonon, four-phonon and natural isotope scattering, and is a mean over directions unless one is named. Relaxation times were summed over a mesh of 3,703 wavevectors, except in the three lowest branches, which our own script summed over 6,000 distinct ones that crowd towards Γ. There the three- and four-phonon rates are interpolated, with the three-phonon ones near Γ calculated on meshes two and four times as fine. For longer waves than were calculated, both are taken to fall as the square of the frequency. What the full solution of the Boltzmann equation adds to the relaxation times' result was taken from a mesh of 1,125 wavevectors, and the tunnelling between branches was added."], "known_error": "This method missed our pass mark against measurements at 300 K. For 11 impurities that give few free carriers, r²SCAN's added thermal resistivity is typically off by a factor of 1.6, either way, where the mark was 1.5. The worst three are off by 2.5 to 3, and the conductivity itself typically by 22%. Of 21 pairs of their samples that differ clearly, 15 are in the right order. A twelfth impurity gave no result. It's much worse for dopants that give free carriers. For five in Si, 3C-SiC and GaN, the measured added resistivity is typically four times r²SCAN's, and can be far more, probably because the carriers' own scattering is left out. So these values aren't those of a crystal with that many free carriers. The change in the force constants is cut off beyond the nearest atoms, in every method alike. Against r²SCAN's own forces for a frozen sound wave, on ten dopants, that put the bonds' part of the scattering off by about 10% in the middle of the acoustic band, and by a typical factor of 1.5 (2.7 at worst) at the lowest frequencies tested, either way. Against published calculations of 12 defects, r²SCAN's added resistivity is within 40% for nine. For three shallow dopants it's about two to four times smaller than theirs, which we haven't explained."}, "results": {"r²SCAN": {"mean_conductivity_at_300_K_without_free_carriers_W_per_m_K": {"pure": 412, "1e17 per cm³": 410, "1e18 per cm³": 397, "1e19 per cm³": 322, "1e20 per cm³": 176, "1e21 per cm³": 67.0}, "defects_per_cm3_that_lower_it_by": {"a tenth": 3.2e+18, "half": 6.2e+19}, "with_1e20_defects_per_cm3": {"fall_at_300_K_percent": 57, "added_thermal_resistivity_at_300_K_m_K_per_kW": 3.3, "other_conductivities_W_per_m_K": {"across c, at 300 K": {"pure": 438, "with_defects": 179}, "along c, at 300 K": {"pure": 360, "with_defects": 169}, "at 200 K": {"pure": 898, "with_defects": 297}, "at 400 K": {"pure": 260, "with_defects": 128}, "at 600 K": {"pure": 150, "with_defects": 88.0}, "with boundaries that limit free paths to 20 nm, at 300 K": {"pure": 32.1, "with_defects": 24.3}, "with boundaries that limit free paths to 100 nm, at 300 K": {"pure": 93.8, "with_defects": 49.0}, "with boundaries that limit free paths to 1000 nm, at 300 K": {"pure": 233, "with_defects": 85.3}}, "below_which_half_of_the_heat_is_carried_by_relaxation_times_at_300_K": {"frequency_THz": {"pure": 5.1}, "free_path_nm": {"pure": 700}}, "mean_scattering_rates_of_phonons_at_300_K_per_ns": {"2 THz": {"by_the_defects": 0.42, "in_the_pure_crystal": 1.9}, "3 THz": {"by_the_defects": 2.8, "in_the_pure_crystal": 6.6}, "4 THz": {"by_the_defects": 18, "in_the_pure_crystal": 6.6}, "6 THz": {"by_the_defects": 270, "in_the_pure_crystal": 22}, "8 THz": {"by_the_defects": 110, "in_the_pure_crystal": 30}, "12 THz": {"by_the_defects": 110, "in_the_pure_crystal": 100}}}, "lowest_resonance": {"frequency_THz": 5.0}, "the_neighbours_of_the_empty_site": [{"to": "3 Si", "distance_Å": 2.0}, {"to": "1 Si", "distance_Å": 2.08}], "C's_neighbours_in_the_pure_crystal": [{"to": "4 Si", "distance_Å": 1.89, "stretching_constant_eV_per_Å2": 10.1}]}, "HSE06": {"mean_conductivity_at_300_K_without_free_carriers_W_per_m_K": {"pure": 454, "1e17 per cm³": 451, "1e18 per cm³": 433, "1e19 per cm³": 343, "1e20 per cm³": 184, "1e21 per cm³": 69.5}, "defects_per_cm3_that_lower_it_by": {"a tenth": 2.6e+18, "half": 5.3e+19}, "with_1e20_defects_per_cm3": {"fall_at_300_K_percent": 60, "added_thermal_resistivity_at_300_K_m_K_per_kW": 3.2, "other_conductivities_W_per_m_K": {"across c, at 300 K": {"pure": 482, "with_defects": 187}, "along c, at 300 K": {"pure": 396, "with_defects": 176}, "at 200 K": {"pure": 973, "with_defects": 306}, "at 400 K": {"pure": 287, "with_defects": 135}, "at 600 K": {"pure": 165, "with_defects": 93.1}, "with boundaries that limit free paths to 20 nm, at 300 K": {"pure": 33.0, "with_defects": 25.0}, "with boundaries that limit free paths to 100 nm, at 300 K": {"pure": 98.2, "with_defects": 50.9}, "with boundaries that limit free paths to 1000 nm, at 300 K": {"pure": 251, "with_defects": 88.1}}, "below_which_half_of_the_heat_is_carried_by_relaxation_times_at_300_K": {"frequency_THz": {"pure": 5.1}, "free_path_nm": {"pure": 820}}, "mean_scattering_rates_of_phonons_at_300_K_per_ns": {"2 THz": {"by_the_defects": 0.42, "in_the_pure_crystal": 1.8}, "3 THz": {"by_the_defects": 3.0, "in_the_pure_crystal": 6.0}, "4 THz": {"by_the_defects": 24, "in_the_pure_crystal": 5.9}, "6 THz": {"by_the_defects": 250, "in_the_pure_crystal": 20}, "8 THz": {"by_the_defects": 110, "in_the_pure_crystal": 30}, "12 THz": {"by_the_defects": 110, "in_the_pure_crystal": 91}}}, "lowest_resonance": {"frequency_THz": 4.8}, "the_neighbours_of_the_empty_site": [{"to": "3 Si", "distance_Å": 1.99}, {"to": "1 Si", "distance_Å": 2.08}], "C's_neighbours_in_the_pure_crystal": [{"to": "4 Si", "distance_Å": 1.88, "stretching_constant_eV_per_Å2": 10.6}]}, "PBEsol": {"mean_conductivity_at_300_K_without_free_carriers_W_per_m_K": {"pure": 415, "1e17 per cm³": 412, "1e18 per cm³": 396, "1e19 per cm³": 313, "1e20 per cm³": 167, "1e21 per cm³": 63.0}, "defects_per_cm3_that_lower_it_by": {"a tenth": 2.6e+18, "half": 5.2e+19}, "with_1e20_defects_per_cm3": {"fall_at_300_K_percent": 60, "added_thermal_resistivity_at_300_K_m_K_per_kW": 3.6, "other_conductivities_W_per_m_K": {"across c, at 300 K": {"pure": 440, "with_defects": 170}, "along c, at 300 K": {"pure": 363, "with_defects": 161}, "at 200 K": {"pure": 888, "with_defects": 276}, "at 400 K": {"pure": 262, "with_defects": 123}, "at 600 K": {"pure": 151, "with_defects": 84.6}, "with boundaries that limit free paths to 20 nm, at 300 K": {"pure": 31.6, "with_defects": 23.8}, "with boundaries that limit free paths to 100 nm, at 300 K": {"pure": 92.0, "with_defects": 47.5}, "with boundaries that limit free paths to 1000 nm, at 300 K": {"pure": 230, "with_defects": 82.0}}, "below_which_half_of_the_heat_is_carried_by_relaxation_times_at_300_K": {"frequency_THz": {"pure": 4.9}, "free_path_nm": {"pure": 850}}, "mean_scattering_rates_of_phonons_at_300_K_per_ns": {"2 THz": {"by_the_defects": 0.53, "in_the_pure_crystal": 2.2}, "3 THz": {"by_the_defects": 3.7, "in_the_pure_crystal": 6.0}, "4 THz": {"by_the_defects": 29, "in_the_pure_crystal": 5.8}, "6 THz": {"by_the_defects": 210, "in_the_pure_crystal": 23}, "8 THz": {"by_the_defects": 120, "in_the_pure_crystal": 35}, "12 THz": {"by_the_defects": 110, "in_the_pure_crystal": 100}}}, "lowest_resonance": {"frequency_THz": 4.8}, "the_neighbours_of_the_empty_site": [{"to": "3 Si", "distance_Å": 1.99}, {"to": "1 Si", "distance_Å": 2.06}], "C's_neighbours_in_the_pure_crystal": [{"to": "4 Si", "distance_Å": 1.89, "stretching_constant_eV_per_Å2": 10.2}]}}, "agreement": "At 300 K, 1e20 of these defects per cm³ lower the mean conductivity by 57% in r²SCAN, 60% in HSE06 and 60% in PBEsol. So the methods agree closely on the added resistivity, whose largest value is 1.11 times the smallest. The lowest resonance is at 5.0 THz in r²SCAN, 4.8 THz in HSE06 and 4.8 THz in PBEsol.", "structure": {"host": {"cell_in_Å": {"r²SCAN": {"a": 3.076, "c": 10.071}, "HSE06": {"a": 3.069, "c": 10.048}, "PBEsol": {"a": 3.079, "c": 10.08}}, "sites_in_r²SCAN": [["Si", "2a", 0.0, 0.0, 0.0], ["Si", "2b", 0.3333, 0.6667, 0.25], ["C", "2a", 0.0, 0.0, 0.1874], ["C", "2b", 0.3333, 0.6667, 0.4381]], "starting_structure": "a calculated one from the Alexandria database"}, "nearby_atoms_in_r²SCAN_in_Å_from_the_empty_site_with_x_along_a_and_y_in_the_plane_of_a_and_b": [["Si", -1.62, -0.94, 0.67], ["Si", 0.0, 1.88, 0.68], ["Si", 1.63, -0.94, 0.68], ["Si", 0.0, 0.0, -2.08], ["C", -1.54, 2.65, -0.01], ["C", 3.06, 0.01, -0.01], ["C", 1.54, 2.65, -0.01], ["C", 1.54, 0.89, -2.5], ["C", 1.53, -2.66, -0.01], ["C", -3.07, 0.01, -0.01], ["C", -1.55, 0.89, -2.5], ["C", -1.52, -2.66, -0.01], ["C", 0.0, -1.79, -2.5], ["C", 0.0, 1.77, 2.52], ["C", 1.53, -0.88, 2.52], ["C", -1.53, -0.88, 2.52], ["Si", 0.0, 0.0, 3.16]]}, "notes": {"on all the methods": ["These values are for this defect alone, spread at random, with no clusters or precipitates. The higher concentrations may be far more than the crystal can dissolve.", "A charged defect comes with free carriers or with other defects that balance its charge, and their own scattering is left out, as is any heat that carriers conduct. For a shallow dopant, the free carriers can scatter more than the dopant does.", "The charge's pull on the ions is included only within the supercell. In 16 tests in r²SCAN, carrying it on to 11 Å by Coulomb's law typically raised the added resistivity by about 10% (from −4 to +21%), so it's probably a little low here, unless other charges screen that pull. The rates at the lowest frequencies typically rose by half, and at most nearly threefold, while some others fell. In 56 more tests it moved the lowest resonance by over 10% in about a tenth, and at most by a factor of two.", "Spin–orbit coupling is left out.", "In r²SCAN, the added resistivity at 1e20 per cm³ changes by 2.8% without the finest mesh of wavevectors, by relaxation times, and by 1% if the second neighbours' own force constants come from the strain alone.", "In the small supercell, one k-point leaves a force of up to 0.19 eV/Å in r²SCAN on the structure that was relaxed with several. So the defect feels its periodic images strongly there, and the other methods' differences from r²SCAN are less sure.", "The pure crystal's own force constants and scattering rates were calculated once beforehand, in 392 core-hours, which the runs below leave out.", "VASP prints its BRMIX warning once in a charged cell's first, rough run, since that starts from neutral atoms' density. That one is harmless."]}, "run_times": ["r²SCAN relaxation in VASP, 4 runs (71 to 255 atoms): 355 to 1,199 s each on 32 vCPUs (AMD EPYC, Intel Xeon).", "r²SCAN relaxation in VASP (71 atoms): 64 s on 16 vCPUs (AMD EPYC).", "r²SCAN force constants in VASP (71 atoms): 1,190 s on 16 vCPUs (Intel Xeon).", "the change in the force constants, and the supercell's stability, 4 runs: 2 s each on 4 vCPUs (AMD EPYC, Intel Xeon).", "r²SCAN force constants in VASP, 2 runs (255 atoms): 1,864 to 2,020 s each on 32 vCPUs (AMD EPYC).", "the change in the force constants, matched between the supercells, 3 runs: 1 to 2 s each on 4 vCPUs (Intel Xeon).", "the T-matrix, and the Boltzmann equation in phono3py, 3 runs: 205 to 216 s each on 16 vCPUs (AMD EPYC, Intel Xeon).", "the scattering's phase shifts, for any resonances, 3 runs: 60 to 102 s each on 16 vCPUs (AMD EPYC, Intel Xeon).", "HSE06 relaxation in VASP (71 atoms): 272 s on 16 vCPUs (AMD EPYC).", "HSE06 force constants in VASP (71 atoms): 978 s on 16 vCPUs (AMD EPYC).", "PBEsol relaxation in VASP (71 atoms): 60 s on 16 vCPUs (AMD EPYC).", "PBEsol force constants in VASP (71 atoms): 171 s on 16 vCPUs (AMD EPYC)."]}